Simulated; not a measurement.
{"formula": "Na3MnV3S8", "space_group": "R-3m", "property": "orbital make-up of the electronic states", "method": {"name": "r²SCAN, with Löwdin's projections of the states", "program": "our DFT code", "known_error": "In our tests on 61 crystals, our DFT code and VASP agreed within 0.05 eV on a centre and 1 point on a share nine times in ten, but another choice of orbitals often changes a share by 10 to 60% of itself, and typically moves a centre by 0.1 eV, or by 0.3 for an early metal's d and 0.7 for a metal's p."}, "notes": ["Our DFT code projects the states on free atoms' orbitals, made orthogonal by Löwdin's method, and our own script averages over energy, so counts and shares are approximate.", "The remaining notes are on the crystal's structure and ground state.", "r²SCAN can choose the wrong magnetic order, or give one to a crystal that really has none."], "caution": "The crystal's structure or ground state is in some doubt; see the notes after the results.", "values": {"filled_shells": null, "shares_of_the_band_edges_percent": null}, "structure": {"cell": {"a": 7.036, "c": 19.909}, "sites": [["Na", "9d", 0.5, 0, 0.5], ["Mn", "3a", 0, 0, 0], ["V", "9e", 0.5, 0, 0], ["S", "6c", 0, 0, 0.2653], ["S", "18h", 0.1635, 0.8365, 0.0668]], "relaxed_in": "r²SCAN", "starting_structure": "a calculated one from the Alexandria database"}, "ground_state": {"method": "r²SCAN", "program": "our DFT code", "energy_above_hull_meV_per_atom": 0, "magnetic_order": "ferromagnetic"}, "notes_on_the_results": {"notes": ["A run for this analysis departs from the ground state's: the gap between the same k-points is 0.02 eV in place of 0.14. So one of the two isn't converged, or they are in different states. For that reason its figures, which follow, don't count as the crystal's values. Filled states per atom, of the shells that this analysis covers, with their centre, and in brackets their mean energies around the 10% and the 90% mark: Mn 3d, 5.2 electrons at −3.79 eV (−5.17 to −2.22); V 3d, 3.6 electrons at −2.20 eV (−5.67 to −0.25); S 3p, 4.8 electrons at −3.28 eV (−5.00 to −1.49). Energies are from the valence-band top, and states are counted down to −12 eV, or −17 for V 3d and S 3p. A shell may have gaps between its marks, and a little weight in a distant band can pull either one far out.", "A run for this analysis departs from the ground state's: the gap between the same k-points is 0.02 eV in place of 0.14. So one of the two isn't converged, or they are in different states. For that reason its figures, which follow, don't count as the crystal's values. States within 0.3 eV of the valence-band top: 64% V 3d, 34% S 3p and 1% Mn 3d. The highest filled state itself is 68% V 3d and 30% S 3p. States within 0.3 eV of the conduction-band bottom: 62% V 3d, 25% S 3p, 8% Mn 3d and 5% in other orbitals. The lowest empty state itself is 85% V 3d, 6% S 3p and 9% in other orbitals. The analysis covers only Mn 3d, V 3d and S 3p, so any other shell, such as the s of Na, Mn and V, counts among the other orbitals, however large its part. The other spin's edge lies 0.71 eV below the top and 0.67 eV above the bottom. The top and the bottom have the same spin.", "The remaining notes are on the crystal's structure and ground state.", "Calculated moments can open a gap as narrow as this crystal's in one that is really a metal, as r²SCAN's do in TaSe₂, though a real gap may also be wider."]}, "run_times": {"this_property": ["Our DFT code, r²SCAN single point with density of states, 2 runs (15 atoms, 10×10×10 k-mesh for the density of states, spin-polarised): 33 s (5×5×5 k-mesh) and 84 s (7×7×7 k-mesh) on 16 vCPUs."]}}